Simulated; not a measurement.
{"step": "AlH3* → AlH2* + H*", "face": "Pt(111)", "about": "Part of a network of reactions for the thermal atomic layer deposition of Pt on itself. The slab was cut from the crystal at rev-vdW-DF2's lattice (a = 3.954 Å), and is 6.8 Å thick, with its lowest 50% of atoms held. In rev-vdW-DF2's tests of this slab with Cl, CO and an adatom, a finer k-mesh than the energies' moved an energy of adsorption by up to 0.02 eV (1.5%), a wider cell (where the site was the same) by 0.03 eV (1.7%), and more held layers by 0.04 eV (2.7%), where the percentages are of those energies' mean size.", "method": "Plane-wave PAW DFT in our DFT code. rev-vdW-DF2 made the structures and vibrations, from starts that learned potentials proposed, and r²SCAN+rVV10, optB88-vdW and RPBE are single points on those structures. optB88-vdW is close kin to rev-vdW-DF2, so their agreement shows little, and RPBE has no dispersion, so it binds large fragments too weakly. A star marks what is adsorbed. Each fragment is alone in its cell on a clean face, where a film that grows is crowded and rough. Energies are electronic, with no zero-point energy unless they say so. The slab is Pt76, with its lowest 38 atoms held, in a cell of 1.29 nm² by 22.5 Å, with a dipole correction. Its k-mesh is 2×2 shifted for structures and 3×3 shifted for energies, which are extrapolated from a Gaussian smearing of 0.2 eV. Each energy had a search for lower electronic states. rev-vdW-DF2's also tested for a magnet, and the other methods have spin only where it found one. Wavenumbers are with the slab held still, so by the reduced mass the stretch of a bond to one of its atoms is too low, by up to about half where that atom is much the lighter. Reactants and products are each at their lowest found, and apart, from runs that aren't among those timed here. Free molecules and solids were relaxed in rev-vdW-DF2 too, in cells and meshes of their own, and each method has one cutoff for them and the slab. Atoms count as bonded within 1.22 times the sum of their covalent radii plus 0.1 Å, and hollows of different stacking aren't told apart.", "search": "The learned potential PET-MAD began 18 scans and 40 guesses with the bonds half made, and refined the lowest, which it also tried at 24 other places. Another learned potential climbed from 32 copies of the lowest tops. DFT tried 3 of the lowest paths, and a lower one may exist. Moves between sites and conformers are taken to be faster than the step. One calculator jumped between all these structures, which is the likely cause of any warning on its trajectory's energy.", "known_errors": ["Against 15 barriers of small molecules on Ru, Rh, Ir and NiAl, derived from measurements (three are those of functionals that match molecular beams, one of them RPBE), the mean absolute error was 0.41 eV (46% of the mean size) in rev-vdW-DF2, 0.50 (55%) in r²SCAN+rVV10, 0.35 (39%) in optB88-vdW and 0.16 (18%) in RPBE. On average rev-vdW-DF2 put the 7 from the gas 0.56 eV (77%) too low, the 5 splittings on the surface 0.29 eV (31%) too low and the 3 recombinations 0.28 eV (22%) too high. In rev-vdW-DF2, 29 differences between them of over 0.2 eV (0.87 on average) were 58% off, and 86% had the right sign. So rev-vdW-DF2 missed our pass mark (0.2 eV and 25%, with differences under 50% off and 85% right in sign). RPBE met it. Trends between faces are barely tested. No measured case had a halogen, a precursor or a large ligand, or was on Mo or a silicide.", "In all 26 whole reactions that were checked against tabulated enthalpies (of metal halides, carbonyls and RuO₄), all four methods put the way from the gaseous precursor to the film too far uphill, by a mean 1.6 to 1.9 eV a molecule (47% to 57% of the mean size). Their spread doesn't show this error, and how it's shared among the steps is unknown.", "A random 162 steps were searched again on PET-MAD alone, about three times as hard and from another seed. In rev-vdW-DF2 its top was over 0.1 eV lower (about 14% of a typical barrier) in 24, and that much higher in 11. Only 10 of the lower ones were converged saddles that lead to the products, and those were at most 0.5 eV lower.", "As a test of the program alone, VASP made r²SCAN+rVV10 single points on the same structures for 1099 steps of smaller fragments without spin. Its barriers differed from our DFT code's by a mean 0.004 eV (0.6% of their mean size), and by at most 0.03."], "outcome": "The top is a saddle that was converged on DFT's forces, with a negative curvature along its mode. DFT relaxations from its two sides gave the structures before and after it. Those could stop at 0.05 eV/Å, so either may be a shelf and no true minimum.", "top_above_the_reactants_eV": {"rev-vdW-DF2": 0.02, "r²SCAN+rVV10": 0.06, "optB88-vdW": 0.03, "RPBE": 0.04, "range": "0.04 eV, of values near zero (0.04 eV without RPBE)"}, "top_above_the_free_molecule_eV": {"rev-vdW-DF2": -3.52, "r²SCAN+rVV10": -4.14, "optB88-vdW": -3.26, "RPBE": -2.68, "range": "1.46 eV, 43% of their mean size (0.88 eV without RPBE)", "signs": "agree"}, "reaction_energy_eV": {"rev-vdW-DF2": -0.33, "r²SCAN+rVV10": -0.3, "optB88-vdW": -0.3, "RPBE": -0.3, "range": "0.03 eV, 10% of their mean size (0.03 eV without RPBE)", "signs": "agree"}, "rates": {"about": "By transition-state theory, at kT/h over the highest in free energy of the top and the two sides, with no tunnelling, diffusion or count of equivalent paths. Where two fragments meet, a constant is per site, and is to be multiplied by both coverages. The adsorbate's atoms vibrate harmonically on a rigid slab, with imaginary modes and those under 50 cm⁻¹ raised to that, which understates the entropy of what is loosely bound.", "°C": [200, 300, 400], "forward": {"rev-vdW-DF2_zero_point_change_to_the_top_eV": -0.04, "rev-vdW-DF2_prefactor_over_the_top_at_300_°C_per_s": "1.8e+13", "log10_rate_constant_per_s": {"rev-vdW-DF2": [13.0, 13.1, 13.1], "r²SCAN+rVV10": [13.0, 13.1, 13.1], "optB88-vdW": [13.0, 13.1, 13.1], "RPBE": [13.0, 13.1, 13.1], "range": [0.0, 0.0, 0.0], "range_without_RPBE": [0.0, 0.0, 0.0]}}, "backward": {"rev-vdW-DF2_zero_point_change_to_the_top_eV": 0.01, "rev-vdW-DF2_prefactor_over_the_top_at_300_°C_per_s": "1.0e+13", "log10_rate_constant_per_s": {"rev-vdW-DF2": [8.8, 9.6, 10.1], "r²SCAN+rVV10": [9.1, 9.8, 10.3], "optB88-vdW": [9.1, 9.8, 10.3], "RPBE": [9.2, 9.8, 10.3], "range": [0.4, 0.2, 0.2], "range_without_RPBE": [0.3, 0.2, 0.2]}}, "from_the_gas": {"about": "Of an ideal gas that is trapped at every collision, and then either leaves or takes this step, on 15 sites a nm².", "collisions_per_site_and_s_at_10_Pa": [15000.0, 13000.0, 12000.0], "log10_chance_per_collision": {"rev-vdW-DF2": [0.0, 0.0, 0.0], "r²SCAN+rVV10": [0.0, 0.0, 0.0], "optB88-vdW": [0.0, 0.0, 0.0], "RPBE": [0.0, 0.0, 0.0], "range": [0.0, 0.0, 0.0], "range_without_RPBE": [0.0, 0.0, 0.0]}}}, "in_rev-vdW-DF2": {"apart": {"AlH3*": "Al to 3 Pt; H to 1 Pt (×3)", "AlH2*": "Al to 3 Pt; H to 1 Pt (×2)", "H*": "H to 3 Pt"}, "along_the_path": {"before": {"eV_against_the_top_on_the_structures_mesh": -0.02, "parting_Al1–H4_Å": 1.96, "bonded": "Al to 3 Pt; H to 1 Pt (×3)"}, "top": {"eV_against_the_top_on_the_structures_mesh": 0.0, "parting_Al1–H4_Å": 2.48, "bonded": "Al to 3 Pt; H to 1 Pt (×3)"}, "after": {"eV_against_the_top_on_the_structures_mesh": -0.18, "parting_Al1–H4_Å": 3.04, "bonded": "Al to 3 Pt; H to 1 Pt (×2); H to 2 Pt"}}, "at_the_top": {"bonds_to_the_slab_Å": {"Al1–Pt(s)": [2.39, 2.42, 2.43], "H2–Pt(s)": [1.62], "H3–Pt(s)": [1.62], "H4–Pt(s)": [1.59]}, "own_bonds_Å": {"Al1–H2": 2.02}, "bader_charge_e": 1.38, "bader_charges_e": {"Al1": 1.69, "H2": -0.16, "H3": -0.15, "H4": 0.0}, "work_function_eV": {"clean": 5.95, "with_it": 5.28}, "d_band_centre_of_the_bonded_atoms_when_clean_eV": -2.18, "largest_move_of_a_slab_atom_Å": 0.23, "wavenumbers_cm-1": "239i 204 224 234 278 345 348 389 435 1857 1880 2052", "structure_Å": "Al1 0.00 0.00 1.77; H2 2.00 0.27 1.74; H3 -1.15 1.67 1.74; H4 -0.81 -2.34 1.58; Pt(s) -0.69 -1.63 0.16; Pt(s) -1.05 1.45 0.14; Pt(s) 1.78 0.21 0.14"}}, "notes": ["No barrier was sought between the gas and its adsorbed state."], "run_times": ["a search for a fragment's poses with the learned potential PET-MAD (80 atoms): 234 s on 16 vCPUs (AMD EPYC).", "a search for a step's saddles with the learned potential PET-MAD (80 atoms): 459 s on 16 vCPUs (Intel Xeon).", "rev-vdW-DF2 search for a saddle and its ends in our DFT code, with the learned potential PET-MAD choosing the steps, 2 runs (80 atoms): 493 to 927 s each on 16 vCPUs (AMD EPYC, Intel Xeon).", "rev-vdW-DF2 relaxation of a slab in our DFT code (76 atoms): 85 s on 16 vCPUs (Intel Xeon).", "rev-vdW-DF2 single point on a slab in our DFT code, with a search for lower electronic states, 3 runs (76 to 80 atoms): 46 to 527 s each on 16 vCPUs (AMD EPYC, Intel Xeon).", "r²SCAN+rVV10 single point on a slab in our DFT code, with a search for lower electronic states, 2 runs (76 to 80 atoms): 208 to 606 s each on 16 vCPUs (AMD EPYC, Intel Xeon).", "optB88-vdW single point on a slab in our DFT code, with a search for lower electronic states, 2 runs (76 to 80 atoms): 71 to 186 s each on 16 vCPUs (AMD EPYC, Intel Xeon).", "RPBE single point on a slab in our DFT code, with a search for lower electronic states, 2 runs (76 to 80 atoms): 78 to 82 s each on 16 vCPUs (AMD EPYC, Intel Xeon).", "searches for saddles and their ends with a learned potential, and not DFT (80 atoms): 22 s on one shared H100.", "rev-vdW-DF2 force constants of an adsorbate by finite differences in our DFT code (80 atoms): 415 s on 16 vCPUs (AMD EPYC)."]}